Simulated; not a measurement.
{"formula": "Hf2InN", "space_group": "P6_3/mmc", "property": "surface energy and work function", "of": {"face": "(1 0 -1 1)", "termination": "half a plane of N, with In at 0.23 Å beneath it as cut"}, "method": {"name": "r²SCAN on a slab", "program": "dft", "known_error": "In our r²SCAN tests, work functions were 0.2 eV too low on average and up to 0.7 (37 faces of 16 crystals), and five elements' mean surface energies within 21% of measurement; compounds' are untested."}, "notes": ["The surface stress is rough: in our test on one face of a metal, it went from 0.8 to 1.9 N/m with the mesh and the thickness.", "The cut leaves half of one plane on each side, and a face that ends in a whole plane can have very different values.", "The cut breaks 22.6 Hf–Hf (3.12 to 3.23 Å), 10.3 Hf–N (2.25 Å), 8.2 Hf–In (3.08 Å) and 8.2 In–In (3.23 Å) bonds per nm², for the two new faces together.", "The slab is bare and stoichiometric. A learned potential (PET-OMat) chose its cut and starting positions, from which r²SCAN relaxed it. A reconstruction may have been missed, and no other thickness was tried.", "The values leave out spin–orbit coupling."], "values": {"surface_energy_J_per_m2": 1.6, "work_function_eV": 3.87, "tensile_surface_stress_averaged_over_directions_N_per_m": 1.0, "outer_atoms_move_out_from_slab_middle_A": {"N": -0.28}}, "structure": {"cell": {"a": 3.232, "c": 14.799}, "sites": [["Hf", "4f", "1/3", "2/3", 0.5845], ["In", "2c", "1/3", "2/3", 0.25], ["N", "2a", 0, 0, 0]], "relaxed_in": "r²SCAN", "starting_structure": "a calculated one, made by putting other elements into a structure from the Materials Project or the Crystallography Open Database and relaxing it with the learned potential PET-OMat", "slab": {"atoms": 64, "thickness_A": 11.0, "surface_cell": {"a": 3.23, "b": 30.12, "gamma": 90.0}}}, "ground_state": {"method": "r²SCAN", "program": "dft", "energy_above_hull_meV_per_atom": 0, "magnetic_order": "none"}, "notes_on_the_results": {"notes": ["Another cut of this face gives 1.61 J/m², as the mean of its two sides."]}, "run_times": {"this_property": ["The learned potential PET-OMat, first guess at the structure, which DFT may not use (8 atoms): 7 s on 4 vCPUs (Intel Xeon).", "The learned potential PET-OMat, screening and relaxations of candidate slabs, 3 runs (at most 112 atoms): from 17 s (1 face) to 2.5 min (13 faces) on 16 vCPUs, summing to 3.9 min.", "r²SCAN relaxation in a fixed cell, 2 runs (cell with vacuum): 17 s (8 atoms, 144 k-points, 4 steps) and 2.8 min (32 atoms, 36 k-points, 5 steps) on 4 vCPUs.", "r²SCAN relaxation in a fixed cell, 2 runs (cell with vacuum, 6 steps): 2.1 min (32 atoms, 36 k-points) and 3.5 min (64 atoms, 24 k-points) on 16 vCPUs (AMD EPYC).", "r²SCAN single point, 6 runs: from 14 s (8 atoms, 1,445 k-points) to 3.4 min (16 atoms, 816 k-points) on 4 vCPUs, summing to 9.0 min.", "r²SCAN single point, 2 runs (cell with vacuum): 2.0 min (32 atoms, 68 k-points) and 2.9 min (64 atoms, 34 k-points) on 16 vCPUs (AMD EPYC).", "Together these used 4.6 vCPU-hours.", "These runs were for 4 cuts of its faces together."]}}